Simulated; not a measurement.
{"formula": "Bi4Cu4S9", "space_group": "Pnma", "property": "point defect", "of": {"defect": "Cl on S's site", "site": ["S", "4c", 0.0303, 0.25, 0.8842]}, "method": {"name": "r²SCAN supercell at one k-point, searched from several starting structures in PBEsol, corrected for its size, and set against HSE06's band edges", "program": "VASP 6.6.1, with our DFT code for the band edges and the permittivity, and pydefect 0.10.1 for the correction"}, "notes": ["Only the nearest neighbours are listed, so longer bonds may be left out.", "The remaining notes are on the crystal's structure and ground state.", "The ground state's band edges weren't searched for again with spin–orbit coupling, so its gap with that may be too wide. The ground state's two gaps alone don't show whether spin–orbit coupling has inverted the bands.", "r²SCAN puts Cu's and Ag's filled d levels too high, so such a compound's gap is typically 0.6 to 1.1 eV too narrow, and can close.", "With spin–orbit coupling a gap in r²SCAN is usually too narrow, unless the bands are inverted, so it needn't be nearer the real one than the gap without."], "caution": "Some of these results are doubtful; see the notes after them.", "structure": {"cell": {"a": 31.896, "b": 3.924, "c": 11.616}, "sites": [["Bi", "4c", 0.0275, 0.25, 0.1302], ["Bi", "4c", 0.2205, 0.25, 0.8524], ["Bi", "4c", 0.3918, 0.25, 0.2644], ["Bi", "4c", 0.4097, 0.25, 0.896], ["Cu", "4c", 0.0153, 0.25, 0.5816], ["Cu", "4c", 0.1362, 0.25, 0.1122], ["Cu", "4c", 0.1947, 0.25, 0.5657], ["Cu", "4c", 0.3053, 0.25, 0.6575], ["S", "4c", 0.0203, 0.25, 0.3691], ["S", "4c", 0.0303, 0.25, 0.8842], ["S", "4c", 0.0857, 0.25, 0.6089], ["S", "4c", 0.1435, 0.25, 0.9195], ["S", "4c", 0.154, 0.25, 0.4027], ["S", "4c", 0.1899, 0.25, 0.2473], ["S", "4c", 0.2628, 0.25, 0.5068], ["S", "4c", 0.3165, 0.25, 0.1733], ["S", "4c", 0.4023, 0.25, 0.6683]], "relaxed_in": "r²SCAN", "starting_structure": "a measured one from the Crystallography Open Database"}, "values": {"host_band_gap_eV": 1.55, "stable_charges": [1, -1], "transition_levels": [{"charges": "+1/-1", "above_valence_band_eV": 1.4, "below_conduction_band_eV": 0.15}], "formation_energy_with_fermi_level_at_valence_band_top_eV": {"+1": -0.39, "-1": 2.4}, "formation_energy_with_fermi_level_in_mid_gap_eV": 0.39, "growth_for_these_energies": {"favours_the_defect": "most", "chemical_potentials_from_elements_at_0_K_eV": {"Cl": -1.49, "S": -0.42}, "in_equilibrium_with": ["the phases into which the crystal would decompose, in its place", "solid Bi₂S₃ from the Materials Project", "solid Cu₃S₂ (structure by analogy)", "solid CuS from our own calculations", "solid BiSCl from the Materials Project"]}}, "ground_state": {"method": "r²SCAN", "program": "our DFT code", "energy_above_hull_meV_per_atom": 17, "magnetic_order": "none"}, "notes_on_the_results": {"notes": ["Charges from +1 to −1 were calculated, in a supercell of 204 atoms whose images lie 11.6 Å apart. There, at one mean-value k-point, away from Γ, VASP relaxed 14 defect structures with PBEsol, and then, with r²SCAN, the best at each charge that the defect held. A relaxation stops, often at its first step in the second functional, once it is predicted to gain under 4 meV more in the first or 8 meV in the second, and that gain is counted. One that runs out of steps may have up to 50 meV left. The size correction (after Kumagai and Oba) uses a static permittivity of 22 to 103 by axis. Of three sites it is on the one that is lowest at a charge of +1, by 0.21 and 0.57 eV in PBEsol. Its other charges were started only there, and on another site its levels may differ. Of the nine sites that S has, only three were calculated.", "Aligned by the mean electrostatic potential, HSE06's valence-band top lies 0.62 eV below r²SCAN's, and its conduction-band bottom 0.01 eV below r²SCAN's, whose gap is 0.94 eV with the supercell's settings. These values leave out spin–orbit coupling, which narrows the ground state's gap by 0.48 eV. Unless it is said below, a deep level stays put while those edges move, so its depth changes by that edge's shift.", "The level (+1/−1) takes more than one electron at once (negative U), and there the charge 0 lies 0.10 eV higher with its electron self-trapped (and its self-interaction taken out).", "At a charge of +1, it has 5 Bi at 2.93 to 3.45 Å and 1 Cu at 3.41 Å, where S had 5 Bi at 2.70 to 3.46 Å and 1 Cu at 3.55 Å. At a charge of −1, it has 3 Bi at 2.73 to 2.99 Å and 1 S at 3.10 Å, where S had 3 Bi at 2.70 to 2.86 Å (of which 1 Bi is now 3.78 Å away), and lies 1.1 Å off the site.", "These energies put the crystal 17 meV per atom above its competing phases of other formulas, which is within the functional's error, so it is taken as level with them, which narrows the chemical potentials' range or fixes them.", "These further numbers aren't settled. The distortion that traps the electron costs 0.56 eV, so that its light would peak at 0.94 eV.", "With the Fermi level at the valence-band top, the formation energy is 1.11 eV at a charge of 0. By these runs that charge is never stable.", "Cl₂ is taken as no richer than at 1000 K and 1 bar, and all else is at 0 K. With the Fermi level less than 0.39 eV above the valence-band top its energy is below zero, so it would form until it had pushed the Fermi level back.", "The remaining notes are on the crystal's structure and ground state.", "Learned potentials relaxed some other structures of this formula and put them higher, and DFT didn't calculate them, so one may still be lower."], "on_the_method": {"known_error": "Twenty donors' levels were 0.15 eV from measured ones on average, but the seven deeper than 0.1 eV were 0.4 off and the worst 1.4; formation energies were 0.5 eV off for Schottky and Frenkel pairs, nearly all in halides, and a like calculation of neutral oxygen vacancies was 0.8 eV off."}}, "run_times": {"this_property": ["Our DFT code, r²SCAN single point (68 atoms, 10 k-points): 23 s on 16 vCPUs (AMD EPYC).", "Our DFT code, HSE06 single point with band energies (68 atoms, 6 k-points, bands at 3 k-points): 16 min on 32 vCPUs (Intel Xeon).", "Our DFT code, r²SCAN single point with band energies (68 atoms, 16 k-points, bands at 4 k-points): 26 s on 16 vCPUs (AMD EPYC).", "Our DFT code, r²SCAN DFPT Γ-point phonons, permittivity and Born charges with their ground state (68 atoms, 20 k-points, 88-point k-mesh for the density and further k-points of its own for the field's response): 23 min on 32 vCPUs (AMD EPYC).", "pydefect, finite-size charge corrections, 25 runs: 3 to 27 s each on 4 vCPUs, summing to 3.8 min.", "Its runs, timed or not, include those on the perfect crystal, and any on an element, but not those behind its hull of competing phases."]}}